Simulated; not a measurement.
{"formula": "Zr2RhGa3", "space_group": "Cm", "property": "plasma frequency and Fermi velocity", "method": {"name": "r²SCAN", "program": "The DFT code and BoltzTraP2 26.3.1", "known_error": "In our tests on 28 metals, its plasma frequencies missed the measured ones by 13% in the median and were mostly too high, most of all in the magnets Fe and FeSn, at 1.7 and 2.6 times the measured."}, "notes": ["BoltzTraP2 interpolated the bands from 580 irreducible k-points. The sums over the Fermi surface are at 300 K, without spin–orbit coupling. The plasma frequency is Drude's, unscreened. All electrons are taken to have one mean free path λ, which isn't calculated. Correlations that make electrons heavier are left out."], "values": {"plasma_frequency_eV": 3.22, "rms_fermi_velocity_1e5_m_per_s": 3.45, "resistivity_times_mean_free_path_1e-16_ohm_m2": 17.8, "lowest_plasma_frequency_eV": 2.82, "highest_plasma_frequency_eV": 3.76, "resistivity_times_mean_free_path_along_best_axis_1e-16_ohm_m2": 13.5, "resistivity_times_mean_free_path_along_worst_axis_1e-16_ohm_m2": 22.0}, "structure": {"cell": {"a": 9.871, "b": 4.259, "c": 6.518, "beta": 130.79}, "sites": [["Zr", "2a", 0, 0, 0], ["Zr", "2a", 0.0758, 0, 0.5783], ["Rh", "2a", 0.3685, 0, 0.5728], ["Ga", "2a", 0.3707, 0, 0.1765], ["Ga", "2a", 0.6918, 0, 0.9663], ["Ga", "2a", 0.7032, 0, 0.4133]], "relaxed_in": "r²SCAN", "starting_structure": "a calculated one from the Alexandria database"}, "ground_state": {"method": "r²SCAN", "program": "dft", "energy_above_hull_meV_per_atom": 61, "magnetic_order": "none"}, "notes_on_the_results": {"notes": ["The plasma frequency is 3.76 eV at 11° from the normal to the bc plane, 3.00 along b and 2.82 at 11° from c, with a root mean square of 3.22. On their own k-mesh, these sums have 0.58 states per eV and atom at the Fermi level.", "The resistivity times λ is 13.5 × 10⁻¹⁶ Ω m² at 15° from the normal to the bc plane, 20.5 at 15° from c and 22.0 along b, with a harmonic mean of 17.8."]}, "run_times": {"this_property": ["r²SCAN single point with band energies (6 atoms, 486 k-points, bands at 205 k-points): 28 s on 4 vCPUs (AMD EPYC).", "r²SCAN single point with band energies, 2 runs (6 atoms, 486 k-points): 11 s (bands at 580 k-points) and 14 s (bands at 320 k-points) on 16 vCPUs (AMD EPYC).", "BoltzTraP2, band interpolation and Boltzmann transport, 2 runs (6 atoms, 5 bands): 3 s (205 irreducible k-points) and 3 s (580 irreducible k-points) on 4 vCPUs (AMD EPYC).", "Together these used 8.9 vCPU-minutes."]}}